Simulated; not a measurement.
{"conductor": "Ag (fcc)", "boundary": "Σ19 (532)[-111] symmetric tilt boundary", "disorientation_deg": 46.8, "series": ["The resistance of grain boundaries in Ag (fcc): symmetric tilt about [-111]", "The resistance of the Σ19 (532)[-111] symmetric tilt boundary in cubic conductors"], "method": "Landauer transmission at zero bias between two semi-infinite perfect crystals, from plane-wave PAW DFT in our DFT code, in r²SCAN, PBEsol and LAK (the meta-GGA of Lebeda, Aschebrock and Kümmel), all on one structure. The junction's potential comes from a slab of 146 atoms, with about 15 Å or more of each crystal, k-points that span 38 Å or more, a Gaussian smearing of 0.1 eV and no search for lower electronic states. Each crystal's potential comes from a bulk run of its own. The plane waves fade out smoothly around 420 eV in r²SCAN, 330 eV in PBEsol and 570 eV in LAK. The conductance per area, G, is averaged over the electrons' energies at 300 K, with the atoms at rest, and is summed over 1,154 inequivalent k-points in r²SCAN, which the program refined. With G₁ and G₂ the perfect crystals' ballistic conductances, the specific resistance is 1/G − (1/G₁ + 1/G₂)/2, a formula that takes the arriving electrons' directions to be randomised. 1 fΩ m² is 10⁻¹⁵ Ω m². In r²SCAN, PBEsol and LAK we left out the program's second self-consistent run, at 300 K and on refined k-points.", "structure_found_by": "The clean boundary is flat, ordered and at 0 K. 1,692 trials on interatomic potentials, ranked by the learned potential PET-MAD, proposed its forms. r²SCAN relaxed the best in a periodic bicrystal, whose boundaries are about 13 Å apart, and this is the lowest that ended soundly, or the simplest that ties with it. It was then set between two perfect crystals at r²SCAN's lattice, which were held at the offset of that bicrystal's grains, and r²SCAN relaxed the 19 Å between them again, in a slab with about 7 Å or more of each.", "tests": "On 15 ordered grain boundaries in 11 conductors, 25 Å of each crystal in the slab changed the resistance by at most 0.5%. Relaxing a region about 10 Å thicker around each of those boundaries changed its resistance by at most 2%. As a second code, SIESTA with TBtrans repeated 200 of our smaller ordered boundaries in PBEsol, on the same structures and by the same formula. Of those, 95 had a guest, and 183 were drawn at random. It gave no result on 2 more. Our DFT code's whole resistance differed from SIESTA's by a median 1.3%, and by at most 20%.", "lab_check": "This method missed its lab check. As a share of what measured polycrystals show for each boundary crossed, which is itself uncertain by up to twofold, the median resistance of clean coincidence boundaries was about 90% in Al, 20% in Cu and 20% in Ni. Against less certain measurements it was about 50% in Au and 80% in Mo. Aluminium's coherent twin resisted 9 times as much as in its one measurement, in each of two programs. Earlier studies by this method missed too, as real boundaries in bulk metals resisted more than the calculated ones.", "results": {"r²SCAN": {"specific_resistance_fOhm_m2": 0.182, "conductance_per_fOhm_m2": 0.7553, "perfect_crystal's_ballistic_conductance_per_fOhm_m2": 0.876, "percent_of_channels_reflected": 13.7, "program's_estimate_of_the_k_sum's_error_in_the_conductance_percent": 0.4}, "PBEsol": {"specific_resistance_fOhm_m2": 0.2, "conductance_per_fOhm_m2": 0.7431, "perfect_crystal's_ballistic_conductance_per_fOhm_m2": 0.873, "percent_of_channels_reflected": 14.8, "program's_estimate_of_the_k_sum's_error_in_the_conductance_percent": 0.4}, "LAK": {"specific_resistance_fOhm_m2": 0.173, "conductance_per_fOhm_m2": 0.7611, "perfect_crystal's_ballistic_conductance_per_fOhm_m2": 0.877, "percent_of_channels_reflected": 13.2, "program's_estimate_of_the_k_sum's_error_in_the_conductance_percent": 0.4}}, "range_across_methods_as_percent_of_their_mean": 14.3, "resistivity_that_one_such_boundary_across_a_line_every_10_nm_would_add_uOhm_cm": {"r²SCAN": 1.82, "PBEsol": 2.0, "LAK": 1.73}, "copper_calculated_likewise": {"boundary": "Σ19 (532)[-111] symmetric tilt boundary", "specific_resistance_fOhm_m2": {"r²SCAN": 0.162, "PBEsol": 0.161, "LAK": 0.167}, "this_boundary's_over_that": {"r²SCAN": 1.1, "PBEsol": 1.2, "LAK": 1.0}}, "the_boundary": {"about": "In r²SCAN, for the clean boundary in the periodic bicrystal. A bond joins atoms within 3.5 Å. An atom is disturbed if its neighbours lie, as a root mean square, over a tenth of the shortest bond from their places in either grain.", "lattice_constants_A": [4.105, 4.105, 4.105], "energy_J_m2": 0.545, "excess_volume_A3_per_A2": 0.29, "repeat's_area_A2": 51.9, "the_boundary's_plane_is": "no mirror or glide plane", "disturbed_atoms_per_nm2": 30.8, "net_bonds_missing_per_nm2": 17.3, "shortest_distances_A": {"bicrystal": {"Ag–Ag": 2.69}, "bulk": {"Ag–Ag": 2.9}}}, "its_electrons": {"method": "r²SCAN", "percent_reflected_at_0.15_eV_below_the_Fermi_level_at_it_and_0.15_eV_above": [12, 14, 15], "least_and_most_Bader_charge_e": {"between_the_crystals": {"Ag": [-0.03, 0.03]}, "in_the_lower_crystal": {"Ag": 0.0}}}, "structure": {"repeat_in_the_plane_A": [[7.1102, 0.0, 0.0], [-2.3701, 7.305, 0.0]], "lower_crystal": {"fills_the_heights_below_A": 3.402, "vectors_A": [[7.1102, 0.0, 0.0], [-2.3701, 7.305, 0.0], [0.0, -2.8835, 0.333]], "atoms_A": [["Ag", 3.049, 5.843, 6.566]]}, "atoms_between_A": [["Ag", 5.42, 2.58, 3.566], ["Ag", 3.051, 6.996, 3.903], ["Ag", 3.051, 4.117, 4.234], ["Ag", 3.051, 1.235, 4.554], ["Ag", 0.68, 5.65, 4.886], ["Ag", 0.683, 2.765, 5.234], ["Ag", -1.693, 7.19, 5.575], ["Ag", 5.416, 4.318, 5.905], ["Ag", 5.427, 1.438, 6.22], ["Ag", 3.049, 5.841, 6.574], ["Ag", 3.051, 2.956, 6.895], ["Ag", 3.05, 0.077, 7.194], ["Ag", 0.67, 4.497, 7.538], ["Ag", 0.696, 1.605, 7.916], ["Ag", -1.718, 6.053, 8.278], ["Ag", 5.408, 3.18, 8.57], ["Ag", 5.443, 0.324, 8.845], ["Ag", 3.032, 4.654, 9.231], ["Ag", 3.056, 1.768, 9.556], ["Ag", 0.642, 6.253, 9.812], ["Ag", 0.648, 3.316, 10.185], ["Ag", 0.744, 0.514, 10.788], ["Ag", 5.426, 4.896, 10.989], ["Ag", 5.444, 2.073, 11.271], ["Ag", 3.061, 6.489, 11.347], ["Ag", 2.94, 3.329, 11.876], ["Ag", 3.19, 0.618, 12.313], ["Ag", 0.853, 5.093, 12.326], ["Ag", 4.079, 5.161, 13.483], ["Ag", 6.475, 0.687, 13.493], ["Ag", -0.827, 3.469, 13.755], ["Ag", -0.691, 6.487, 14.214], ["Ag", 1.717, 2.117, 14.312], ["Ag", 1.657, 4.914, 14.937], ["Ag", 4.068, 0.513, 15.069], ["Ag", 4.021, 3.322, 15.543], ["Ag", 4.033, 6.323, 15.956], ["Ag", 6.451, 1.86, 16.132], ["Ag", -0.728, 4.719, 16.485], ["Ag", 1.715, 0.347, 16.807], ["Ag", 1.676, 3.18, 17.179], ["Ag", 1.662, 6.086, 17.53], ["Ag", 4.083, 1.638, 17.828], ["Ag", 4.043, 4.531, 18.195], ["Ag", 6.445, 0.139, 18.536], ["Ag", -0.68, 3.006, 18.83], ["Ag", -0.691, 5.887, 19.156], ["Ag", 1.704, 1.463, 19.499], ["Ag", 1.682, 4.345, 19.844], ["Ag", 1.692, 7.231, 20.178], ["Ag", 4.064, 2.804, 20.502], ["Ag", 4.059, 5.692, 20.844], ["Ag", 6.436, 1.28, 21.178], ["Ag", -0.681, 4.158, 21.501], ["Ag", -0.68, 7.035, 21.832], ["Ag", 1.691, 2.615, 22.169]], "upper_crystal": {"fills_the_heights_above_A": 22.334, "vectors_A": [[-7.1102, 0.0, 0.0], [2.3701, -7.305, 0.0], [0.0, 2.8835, 0.333]], "atoms_A": [["Ag", 1.691, 1.462, 19.504]]}}, "run_times": ["r²SCAN relaxation between two leads, in our DFT code (98 atoms): 14 s on one H100.", "r²SCAN transmission in our DFT code (146 atoms): 266 s on one H100.", "PBEsol transmission in our DFT code (146 atoms): 205 s on one H100.", "LAK transmission in our DFT code (146 atoms): 303 s on one H100."]}